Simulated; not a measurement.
{"formula": "AgIn2AsTe2", "space_group": "I-4m2", "property": "Seebeck coefficient against doping and temperature", "of": {"carriers": "electrons"}, "method": {"name": "Boltzmann equation at a constant relaxation time, on r²SCAN's bands with spin–orbit coupling and without rVV10", "program": "The DFT code and BoltzTraP2 26.3.1", "known_error": "In our tests on six undoped semimetals at 300 K, it had the wrong sign in four, and missed the measured coefficients by 9 to 177 μV/K. In later tests with the DFT code on ScAs and WSi₂, whose bands overlap by over 1 eV, it had the right signs, and missed their small coefficients by up to 7 μV/K. In our tests on 18 doped crystals with gaps under 1 eV in r²SCAN, it missed 76 measured coefficients by 24 μV/K in the median, and nine in ten by under 100. Our checks add no k-points between the lines that a note describes, so a value can occasionally be off by several times what they show, above all where many bands cross near an edge, as in a supercell."}, "notes": ["The undoped values hang on the gap, and the coefficient above all on the assumption that electrons and holes have the same relaxation time.", "Each mass is that of one parabolic band with as many electrons and the same conductivity or Seebeck coefficient. Those are of the electrons alone, and count the undoped crystal's own among them.", "The values without an axis are for grains of all orientations side by side.", "While one sign of carrier conducts, the coefficient depends on how the relaxation time changes with energy, and not on its length. The second set of values has scattering in proportion to the density of states, which in doped crystals missed measurements by more, nearly always falling short, and sometimes had the wrong sign.", "Doping only moves the Fermi level in the static crystal's bands, which is crude at 10²¹ per cm³. Phonon drag and polarons are left out, and whether the crystal can be so doped or so heated isn't calculated.", "The remaining notes are on the crystal's structure and ground state.", "r²SCAN+rVV10 puts Cu's and Ag's filled d levels too high, so such a compound's gap is typically 0.6 to 1.1 eV too narrow, and can close.", "With spin–orbit coupling a gap in r²SCAN+rVV10 is usually too narrow, so it needn't be nearer the real one than the gap without."], "caution": "Some of these results are doubtful; see the notes after them.", "values": {"net_doping_per_cm3": [1e+18, 1e+19, 1e+20, 1e+21], "seebeck_coefficient_microvolt_per_K": {"300 K": [-91, -43, null, null], "600 K": [-89, -84, null, null], "900 K": [-75, -107, null, null]}, "seebeck_coefficient_with_scattering_by_density_of_states_microvolt_per_K": {"300 K": [-21, 0, null, null], "600 K": [-37, -4, null, null], "900 K": [-34, -15, null, null]}, "seebeck_coefficient_by_axis_microvolt_per_K": {"a": {"300 K": [-86, -41, null, null], "600 K": [-83, -81, null, null], "900 K": [-64, -102, null, null]}, "c": {"300 K": [-104, -46, null, null], "600 K": [-105, -90, null, null], "900 K": [-104, -119, null, null]}}, "conductivity_over_relaxation_time_1e18_per_ohm_m_s": {"300 K": [0.58, 2.8, null, null], "600 K": [1.0, 2.7, null, null], "900 K": [2.0, 2.8, null, null]}, "conductivity_over_relaxation_time_by_axis_1e18_per_ohm_m_s": {"a": {"300 K": [0.66, 3.0, null, null], "600 K": [1.1, 2.8, null, null], "900 K": [2.1, 3.0, null, null]}, "c": {"300 K": [0.43, 2.6, null, null], "600 K": [0.83, 2.4, null, null], "900 K": [1.7, 2.6, null, null]}}, "undoped_seebeck_coefficient_microvolt_per_K": {"300 K": -90, "600 K": -75, "900 K": -68}, "undoped_seebeck_coefficient_with_scattering_by_density_of_states_microvolt_per_K": {"300 K": null, "600 K": -45, "900 K": -37}, "undoped_seebeck_coefficient_by_axis_microvolt_per_K": {"a": {"300 K": -89, "600 K": -68, "900 K": -56}, "c": {"300 K": null, "600 K": -92, "900 K": -99}}, "undoped_conductivity_over_relaxation_time_1e18_per_ohm_m_s": {"300 K": 0.25, "600 K": 0.89, "900 K": 1.9}, "undoped_conductivity_over_relaxation_time_by_axis_1e18_per_ohm_m_s": {"a": {"300 K": 0.29, "600 K": 0.98, "900 K": 2.0}, "c": {"300 K": 0.17, "600 K": 0.72, "900 K": 1.6}}, "undoped_carriers_of_each_sign_per_cm3": {"300 K": 3.2e+17, "600 K": 2e+18, "900 K": 6e+18}, "fermi_level_above_the_conduction_band_bottom_eV": {"300 K": [0.1, 0.29, null, null], "600 K": [0.13, 0.27, null, null], "900 K": [0.18, 0.26, null, null]}, "conductivity_mass_in_electron_masses": {"300 K": [0.05, 0.099, null, null], "600 K": [0.073, 0.11, null, null], "900 K": [0.11, 0.12, null, null]}, "seebeck_mass_in_electron_masses": {"300 K": [0.034, 0.066, null, null], "600 K": [0.049, 0.07, null, null], "900 K": [0.072, 0.086, null, null]}, "highest_power_factor_over_relaxation_time_1e10_W_per_m_K2_s": {"300 K": 0.52, "600 K": 2.8, "900 K": 10}, "doping_at_that_power_factor_per_cm3": {"300 K": 6e+18, "600 K": 5e+19, "900 K": 6e+19}, "seebeck_coefficient_at_that_power_factor_microvolt_per_K": {"300 K": -51, "600 K": -61, "900 K": -110}, "with_a_coefficient_of_at_least_100_microvolt_per_K": {"highest_power_factor_over_relaxation_time_1e10_W_per_m_K2_s": {"300 K": 0.44, "600 K": 1.5}, "doping_at_that_power_factor_per_cm3": {"300 K": 6e+17, "600 K": 4e+18}, "seebeck_coefficient_at_that_power_factor_microvolt_per_K": {"300 K": -100, "600 K": -100}}, "gap_of_these_bands_eV": 0.02}, "structure": {"cell": {"a": 4.424, "c": 19.355}, "sites": [["Ag", "2a", 0, 0, 0], ["In", "4e", 0, 0, 0.326], ["As", "2c", 0, 0.5, 0.25], ["Te", "4f", 0, 0.5, 0.585]], "relaxed_in": "r²SCAN+rVV10", "starting_structure": "a calculated one, made by putting other elements into a structure from the Materials Project or the Crystallography Open Database and relaxing it with the learned potential PET-OMat"}, "ground_state": {"method": "r²SCAN+rVV10", "program": "dft", "energy_above_hull_meV_per_atom": 12, "magnetic_order": "none"}, "notes_on_the_results": {"notes": ["The undoped crystal's own electrons and holes change the coefficient by 10 μV/K or more up to 10¹⁸ per cm³ at 600 K and up to 10¹⁹ at 900 K, and the second set's often at heavier doping and lower temperature too. Those values hang on the gap, and on giving electrons and holes the same relaxation time. r²SCAN usually makes a gap too narrow. HSE06 gives these bands a gap of 0.34 eV.", "The bands have a gap of 0.02 eV, against a gap of 0.14 eV without spin–orbit coupling. A narrow gap or an overlap can change much with the method, and these results with it.", "Within 0.3 eV of their bottom, the conduction bands have minima at Γ (one valley).", "The sums count the calculated bands' states within 1.2 eV of the band edges, with BoltzTraP2's limit on the Fermi function's argument (fd._FD_XMAX) set to 60. For the second set, our script finds the mean squared velocity at each energy in bins of 0.005 meV, on up to eight randomly shifted k-meshes.", "BoltzTraP2 interpolated the bands from 359 k-points that symmetry leaves distinct, and misses further points near the edges by about 3 meV. The crystal's lattice planes lie up to 9.7 Å apart, so each k-point near a band edge was put on a line of 12 across the zone, at right angles to those planes. As a check, the sums were repeated with lines of half as many, and with a Fourier series that is smoother from one line to the next, and on a coarser mesh of the interpolated bands, each time with other random shifts. That changes the given tables of Seebeck coefficients and conductivities by 5% or less, with a coefficient's size taken as at least 86 μV/K and at most 500. Any that it changes by over 5%, or doesn't give, is null, as is an axis's coefficient wherever its conductivity is. So is any mass or power factor that rests on one, or itself changes by over 10%, or whose best doping isn't settled.", "A Seebeck coefficient is also null where the Fermi level would lie over 0.5 eV beyond the gap, which wasn't calculated.", "The highest power factor is sought among the dopings of 10¹⁷ to 10²¹ per cm³ that give the coefficient the carriers' own sign, and leave the Fermi level within 0.5 eV of the gap. At 600 and 900 K it is still rising at one of those limits. At 300 and 600 K its coefficient is under 100 μV/K in size, so the carriers' own conduction of heat would leave a poor thermoelectric."]}, "run_times": {"this_property": ["r²SCAN single point, 2 runs (6 atoms): 6 s (75 k-points) and 11 s (243 k-points) on 4 vCPUs (Intel Xeon 6975P-C).", "r²SCAN single point with band energies, 4 runs (6 atoms, 147 k-points): from 6 s (bands at 10 k-points) to 11 s (bands at 65 k-points) on 4 vCPUs, summing to 34 s.", "r²SCAN+SOC single point with band energies, 3 runs (6 atoms, 100 k-points): from 17 s (bands at 30 k-points) to 27 s (bands at 93 k-points) on 16 vCPUs (AMD EPYC), summing to 63 s.", "r²SCAN+SOC single point with band energies, 2 runs (6 atoms, 100 k-points): 39 s (bands at 15 k-points) and 7.7 min (bands at 210 k-points) on 4 vCPUs.", "BoltzTraP2, band interpolation and Boltzmann transport, 4 runs (6 atoms, 8 bands): from 18 s to 42 s (both of those: 359 irreducible k-points) on 4 vCPUs (AMD EPYC), summing to 2.0 min.", "BoltzTraP2, band interpolation and search for valleys (6 atoms, 8 bands, 155 irreducible k-points): 12 s on 4 vCPUs (AMD EPYC).", "Together these used 62 vCPU-minutes."]}}